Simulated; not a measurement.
{"formula": "BaPbO3", "space_group": "Pm-3m", "property": "orbital make-up of the electronic states", "method": {"name": "r²SCAN, with Löwdin's projections of the states", "program": "our DFT code", "known_error": "In our tests on 61 crystals, our DFT code and VASP agreed within 0.05 eV on a centre and 1 point on a share nine times in ten, but another choice of orbitals often changes a share by 10 to 60% of itself, and typically moves a centre by 0.1 eV, or by 0.3 for an early metal's d and 0.7 for a metal's p."}, "notes": ["Our DFT code projects the states on free atoms' orbitals, made orthogonal by Löwdin's method, and our own script averages over energy, so counts and shares are approximate.", "A shell's centre is the mean energy of the middle 80% of its filled states, over all its element's atoms, and its marks are the means around their 10% and 90% points. Its count includes its share of the bonds, so a formally empty shell has one too.", "What a shell has below the lowest energy that is counted, as in the 2s bands of N, O and F, is left out, so its count can be short.", "Energies are from the Fermi level, and states are counted down to −12 eV, or −17 for Ba 5p and Pb 6s. A shell may have gaps between its marks, so its centre is a mean and needn't be a level. Weight in a distant band can pull a mark far out, and the centre too.", "Densities of states are of both spins, and are converged to about 5%, except beside narrow peaks and in dips. Those at the Fermi level are averaged over about 0.1 eV, so beside a steep edge they take in its tail.", "The rest of the states lies in shells that aren't named, such as most elements' outer s, or in no orbital, as between the atoms. Most metals' empty p shells aren't projected on, so their neighbours' counts and shares take in part of that weight.", "The empty d shell of Ba is projected on for the shares, and not for the counts.", "The d shell of Ba is wide enough to take in part of the neighbours' states, so its weight at the Fermi level can be too high.", "These states are calculated without spin–orbit coupling, which would split Ba 5p and Pb 6p."], "structure": {"cell": {"a": 4.292}, "sites": [["Ba", "1a", 0, 0, 0], ["Pb", "1b", 0.5, 0.5, 0.5], ["O", "3c", 0, 0.5, 0.5]], "relaxed_in": "r²SCAN", "starting_structure": "a calculated one from the Materials Project"}, "values": {"filled_shells": {"Ba 5p": {"electrons_per_atom": 5.9, "centre_eV": -10.77, "lower_mark_eV": -10.9, "upper_mark_eV": -10.6}, "Pb 6s": {"electrons_per_atom": 0.9, "centre_eV": -6.95, "lower_mark_eV": -9.6, "upper_mark_eV": -4.1}, "Pb 6p": {"electrons_per_atom": 0.9, "centre_eV": -3.28, "lower_mark_eV": -6.5, "upper_mark_eV": -1.5}, "O 2p": {"electrons_per_atom": 5.1, "centre_eV": -1.49, "lower_mark_eV": -4.4, "upper_mark_eV": -0.4}}, "states_at_the_fermi_level_per_eV_per_atom": 0.096, "mean_states_per_eV_per_atom_in_ranges_from_the_fermi_level": {"−1.5 to 0 eV": 1.21, "−0.3 to 0 eV": 0.56, "0 to 0.3 eV": 0.02, "0 to 1.5 eV": 0.021}, "shares_at_the_fermi_level_percent": {"O 2p": 91, "Pb 6s": 2, "the rest": 6}, "states_at_the_fermi_level_per_eV_per_atom_of_its_element": {"Ba 5d": 0.001, "Pb 6s": 0.009, "Pb 6p": 0.002, "O 2p": 0.15}}, "ground_state": {"method": "r²SCAN", "program": "our DFT code", "energy_above_hull_meV_per_atom": 19, "magnetic_order": "none"}, "notes_on_the_results": {"notes": ["Within 1.5 eV of the Fermi level the density of states, per eV and atom and averaged over about 0.1 eV, is highest (2.28) at the lower end of that range. Within 1.5 eV of the Fermi level it is lowest (0.012) at +0.25 eV.", "The remaining notes are on the crystal's structure and ground state.", "The crystal lies 19 meV per atom above another structure of this formula, a measured one (COD 1528128) in space group Imma."]}, "run_times": {"this_property": ["Our DFT code, r²SCAN single point with density of states, 2 runs (5 atoms, 8×8×8 k-mesh, 15×15×15 k-mesh for the density of states): 9 to 10 s each on 4 vCPUs (AMD EPYC).", "Of these, the runs added for the analysis of the shells (methods run: r²SCAN) used 40 vCPU-seconds.", "Of these, the runs added for the analysis of the Fermi level (methods run: r²SCAN) used 36 vCPU-seconds.", "A calculation may also rest on runs that weren't added for it."]}}